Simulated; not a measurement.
{"formula": "BaSn3Ge", "space_group": "Cm", "property": "band gap", "method": {"name": "HSE06, without phonons or spin–orbit coupling", "program": "dft", "known_error": "In our tests HSE06 closed several narrow gaps, of up to 0.3 eV, and an optical one of 0.75 eV. A zero can also be false where the real crystal has a lower symmetry."}, "notes": ["The remaining notes are on the crystal's structure and ground state.", "r²SCAN puts grey tin, the reference for Sn, about 0.1 eV per atom too far below white tin, the metal (against the real difference in Mehl et al., arXiv:2010.07168). So a metal's formation energy can be about 0.1 eV too high for each Sn atom, as our fit to measured intermetallics also finds, with a wide scatter. That changes its energy above the hull only where elemental Sn is a competing phase."], "values": {"band_gap_eV": 0.0, "band_gap_with_spin_orbit_eV": null}, "structure": {"cell": {"a": 11.619, "b": 5.184, "c": 5.374, "beta": 109}, "sites": [["Ba", "2a", 0, 0, 0], ["Sn", "2a", 0.2495, 0, 0.7369], ["Sn", "2a", 0.3945, 0, 0.374], ["Sn", "2a", 0.7487, 0, 0.2988], ["Ge", "2a", 0.6461, 0, 0.711]], "relaxed_in": "r²SCAN", "starting_structure": "a calculated one from the Alexandria database"}, "ground_state": {"method": "r²SCAN", "program": "dft", "energy_above_hull_meV_per_atom": 121, "band_gap_eV": 0.0, "band_gap_with_spin_orbit_eV": 0.0, "magnetic_order": "none"}, "notes_on_the_results": {"notes": ["HSE06 with spin–orbit coupling wasn't run, since so plain a metal would have no gap with it either.", "The remaining notes are on the crystal's structure and ground state.", "The crystal's relaxation began in space group P1 with 5 atoms in the primitive cell, and ended within 0.03 Å of the higher symmetry of space group Cm."]}, "run_times": {"this_property": ["HSE06 single point with band energies (5 atoms, 120 k-points, bands at 9 k-points): 24 s on 16 vCPUs (AMD EPYC)."]}}